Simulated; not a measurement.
{"formula": "WOF3", "space_group": "C2/m", "property": "magnetic ground state among collinear orders", "method": {"name": "r²SCAN+U+rVV10 (U = 3 eV on W)", "program": "dft", "known_error": "On oxides and halides with a U in our tests, it told rightly whether a magnet has a net moment or is an antiferromagnet in 158 of 184, missed measured ordered moments by 0.3 μB on average, and gave an order to 10 of 11 that really have none. Its competing phases and elements may have used any of our builds. Put on one zero, their energies agreed within 0.13 meV per atom in nine of ten, but about one magnetic run in fifty ended in another state."}, "notes": ["The moments are spins alone, and a site's is that within a sphere whose radius is about 0.4 of its atom's shortest bond. That holds only a third to three quarters of a 4d or 5d ion's spin.", "A label such as O1 counts that element's sites, in the structure's order.", "The values with spin–orbit coupling rest on a further run, with no atom moved and the spins started along c. All the others leave it out.", "The magnetic orders were compared without spin–orbit coupling, which is strong on W, and can change which is lowest.", "A U can give moments to a compound with one d electron that really has none, as it does the metal SrVO₃, and VO₂, whose ions really pair."], "caution": "Some of these results are doubtful; see the notes after them.", "structure": {"cell": {"a": 5.527, "b": 8.126, "c": 5.509, "beta": 90.17}, "sites": [["W", "4i", 0.2228, 0, 0.2491], ["O", "2a", 0, 0, 0], ["O", "2c", 0, 0, 0.5], ["F", "2b", 0, 0.5, 0], ["F", "2d", 0, 0.5, 0.5], ["F", "8j", 0.2185, 0.2732, 0.756]], "relaxed_in": "r²SCAN+U+rVV10 (U = 3 eV on W)", "starting_structure": "a guess, made by putting other elements into another crystal's structure, and relaxing or resizing it with learned potentials"}, "values": {"magnetic_order": "antiferromagnetic", "kind_of_order_is_decided_in_this_method": true, "net_moment_μB_per_formula_unit": 0.0, "site_moments_μB": {"W": [0.42, -0.42], "O1": [0.2, -0.2]}, "with_spin_orbit": {"sizes_of_spin_moments_μB": {"W": 0.4, "O": {"from": 0.0, "to": 0.19}}}, "without_it_on_the_same_k_points": {"sizes_of_spin_moments_μB": {"W": 0.42, "O": {"from": 0.0, "to": 0.2}}}, "list_of_orders": [{"order": "the ground state's order (spins opposed in half of the W–W pairs at 3.70 Å, half at 4.13 Å and half at 4.92 Å)", "energy_meV_per_magnetic_atom": -30}, {"order": "spins opposed in 1/4 of the W–W pairs at 3.70 Å, 3/4 at 4.13 Å and 5/8 at 4.92 Å", "energy_meV_per_magnetic_atom": -26}, {"order": "spins opposed in 1/4 of the W–W pairs at 3.70 Å, 3/4 at 4.13 Å and 3/8 at 4.92 Å", "energy_meV_per_magnetic_atom": -26}, {"order": "spins opposed in half of the W–W pairs at 3.70 Å, half at 4.13 Å and 3/4 at 4.92 Å", "energy_meV_per_magnetic_atom": -21}, {"order": "parallel spins", "energy_meV_per_magnetic_atom": 0}, {"order": "spins opposed in all of the W–W pairs at 3.70 Å, all at 4.13 Å and half at 4.92 Å (0.3 μB on W)", "energy_meV_per_magnetic_atom": 64}]}, "ground_state": {"method": "r²SCAN+U+rVV10", "program": "dft", "energy_above_hull_meV_per_atom": 0}, "notes_on_the_results": {"notes": ["By their coarse meshes of k-points, the list's energies can be several meV off.", "The crystal's structure is within 0.1 Å of space group Cmcm.", "The crystal's relaxation began in space group Cmcm with 10 atoms in the primitive cell, and didn't keep that symmetry.", "Spins are parallel out to 3.68 Å, and opposed in all of the W–W pairs at 3.71 Å and in half at 4.12 Å. The spins form alternating (1 1 −1) layers, 3.5 Å apart. The pairs that O or F bridges at over 140° are W–O–W at 3.68 Å (180°), all parallel; W–O–W at 3.71 Å (180°), all opposed; and W–F–W at 4.12 Å (180°), half opposed.", "This is the lowest state found from 20 collinear starts. The list's distances and energies, per W, are from rougher runs with fewer k-points, on the structure relaxed from parallel spins. With the two compared states relaxed and with the full k-points, this state lies 27 meV per W below parallel spins. The list leaves out further states, from −20 up. In the list, the state at 0 is a metal.", "A run that starts from free atoms' orbitals, with high parallel spins, ends instead in another insulating state. That lies 3 meV per atom above the lowest state that a search of the orbitals finds, with both on a starting guess that a learned potential had relaxed and DFT hadn't.", "The gap in r²SCAN+U+rVV10 may be too narrow, but a U on Mo or W can also open a gap in a crystal that is really a metal."]}}